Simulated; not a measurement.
{"material": "amorphous Mo₅₂Zr₃₆Co₁₂", "nominal_atomic_percent": {"Co": 12.0, "Mo": 52.0, "Zr": 36.0}, "how_its_cells_were_made": "The learned potential PET-OMat-S 1.0 cooled 6 melts of about 100 atoms (starting temperature 2000 to 2300 K) at 16 to 18 K/ps, with its pressure corrected to DFT's, to 45% of their starting temperature, and then to 300 K in a few ps. VASP, in r²SCAN at one k-point, with collinear spin from a ferromagnetic start, then relaxed each glass's atoms and volume at 0 K. So fast a quench leaves more disorder than a real glass has, and the composition may really crystallise or unmix.", "cell": "Number 3 of 6. One cell's values scatter about the glass's.", "atoms_in_the_cell": {"Co": 12, "Mo": 52, "Zr": 36}, "structure": {"method": "A learned potential's quench, relaxed in r²SCAN by VASP.", "cubic_cell_side_angstrom": 12.115, "positions_angstrom": {"Co": [[2.98, 10.62, 10.92], [9.21, 6.23, 11.93], [8.84, 1.93, 10.35], [1.58, 3.07, 7.38], [4.36, 1.44, 10.09], [0.98, 3.83, 1.64], [1.84, 8.21, 11.49], [4.48, 11.16, 2.6], [6.38, 3.09, 10.18], [5.67, 2.85, 3.72], [1.47, 1.4, 0.87], [2.93, 11.1, 8.48]], "Mo": [[5.97, 7.96, 9.18], [10.04, 9.38, 8.56], [3.59, 8.71, 9.46], [7.49, 9.24, 7.5], [2.02, 1.46, 5.02], [7.85, 8.46, 1.63], [6.68, 6.53, 11.94], [9.79, 10.0, 0.84], [0.29, 6.58, 2.89], [0.71, 4.13, 9.62], [5.37, 4.91, 2.45], [0.06, 1.98, 3.03], [3.76, 9.73, 4.61], [11.32, 11.82, 1.66], [7.95, 3.61, 3.23], [7.78, 5.83, 2.25], [8.79, 11.18, 2.89], [11.38, 11.67, 7.63], [2.17, 3.52, 11.73], [5.02, 8.65, 11.67], [0.25, 8.69, 1.42], [8.39, 4.63, 5.77], [5.81, 4.12, 7.59], [10.48, 4.62, 10.41], [5.36, 7.99, 5.94], [0.77, 10.91, 12.06], [10.88, 11.42, 10.6], [11.73, 7.13, 8.32], [6.61, 1.53, 8.49], [9.1, 10.52, 6.08], [9.29, 1.5, 6.7], [8.94, 0.26, 0.09], [10.09, 7.22, 1.73], [1.82, 5.43, 7.16], [8.01, 0.89, 4.51], [5.96, 5.56, 4.86], [10.21, 2.93, 4.68], [11.7, 9.48, 6.47], [0.19, 6.96, 5.56], [10.17, 5.83, 4.29], [1.75, 6.64, 9.48], [4.26, 6.29, 7.62], [0.03, 1.82, 6.29], [9.71, 7.41, 6.53], [7.2, 6.39, 7.16], [6.28, 5.37, 9.82], [6.62, 0.89, 11.3], [1.78, 11.3, 6.27], [6.68, 11.93, 6.69], [4.68, 10.29, 6.92], [6.73, 2.54, 5.92], [9.53, 1.64, 2.34]], "Zr": [[11.35, 2.23, 11.95], [4.62, 0.57, 4.61], [11.03, 1.95, 8.93], [2.33, 8.39, 6.96], [8.85, 6.78, 9.4], [3.16, 2.76, 2.66], [1.94, 11.76, 2.85], [6.46, 1.21, 2.01], [3.04, 9.34, 1.35], [8.62, 11.8, 8.92], [0.29, 5.85, 12.04], [11.06, 4.63, 7.06], [7.95, 7.72, 4.49], [11.04, 8.27, 11.03], [0.86, 9.81, 9.29], [3.78, 0.39, 0.32], [5.46, 11.05, 9.54], [3.86, 1.12, 7.49], [10.57, 4.32, 1.95], [2.73, 5.94, 1.68], [11.1, 11.98, 4.64], [6.51, 10.31, 4.26], [8.0, 9.34, 10.79], [3.89, 6.22, 11.05], [3.18, 6.57, 4.58], [1.29, 9.14, 4.11], [3.85, 3.71, 5.66], [4.98, 3.45, 0.07], [6.36, 10.63, 0.89], [10.52, 9.02, 3.8], [5.35, 7.8, 2.61], [8.14, 3.64, 0.09], [0.85, 4.27, 4.49], [3.53, 3.72, 9.2], [1.68, 0.92, 10.0], [8.47, 3.81, 8.58]]}}, "density": {"method": "The volume that VASP's r²SCAN gave after the learned potential's quench.", "known_error": "Against 31 measured amorphous metals it was 3% high on average, and its root-mean-square error in a change was 9%.", "g_per_cm3": 8.39}}